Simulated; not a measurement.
{"formula": "CH3O3PPb", "space_group": "R-3", "property": "surface energy and band edges", "of": {"face": "(1 0 -1 1)", "termination": "O (out of CPO), with 2 H at 0.86 Å, H at 1.07 Å, PbO at 1.28 Å, CP (out of CPO) at 1.45 Å and H at 1.59 Å beneath it as cut"}, "method": {"name": "r²SCAN+rVV10 on a slab", "program": "dft"}, "notes": ["The cut isn't flat, but goes round some atoms.", "The slab is bare and stoichiometric. A learned potential (PET-OMat) chose its cut and starting positions, from which r²SCAN+rVV10 relaxed it.", "The values leave out spin–orbit coupling.", "The remaining notes are on the crystal's structure and ground state.", "The gap in r²SCAN+rVV10 is typically 20 to 30% too narrow, by our tests.", "With spin–orbit coupling a gap in r²SCAN+rVV10 is usually too narrow, so it needn't be nearer the real one than the gap without."], "caution": "Some of these results are doubtful; see the notes after them.", "structure": {"cell": {"a": 19.504, "c": 6.89}, "sites": [["Pb", "18f", 0.0479, 0.4455, 0.3621], ["H", "18f", 0.0193, 0.1507, 0.3415], ["H", "18f", 0.0795, 0.1616, 0.136], ["H", "18f", 0.0919, 0.8759, 0.3504], ["C", "18f", 0.0715, 0.1923, 0.2585], ["P", "18f", 0.0601, 0.4536, 0.8379], ["O", "18f", 0.0169, 0.7641, 0.9489], ["O", "18f", 0.0137, 0.4056, 0.0149], ["O", "18f", 0.0101, 0.4723, 0.6994]], "relaxed_in": "r²SCAN+rVV10", "starting_structure": "a calculated one from the Materials Project", "slab": {"atoms": 108, "thickness_A": 12.8, "surface_cell": {"a": 11.49, "b": 11.49, "gamma": 116.1}}}, "values": {"surface_energy_J_per_m2": null, "ionisation_energy_eV": null, "electron_affinity_eV": null}, "ground_state": {"method": "r²SCAN+rVV10", "program": "dft", "energy_above_hull_meV_per_atom": 22, "magnetic_order": "none"}, "notes_on_the_results": {"notes": ["More than 3.5 Å below the face, neighbouring atoms move 0.5 Å against each other as the slab relaxes, so it may no longer be a piece of this crystal. So its figures are unreliable, and none is given as a value.", "The cut breaks 6.7 Pb–O (2.50 to 2.57 Å) bonds per nm², besides 1.7 Pb–O (2.81 Å) contacts, for the two new faces together.", "Some cuts of the crystal, or forms of them, were left out for a molecule that they have, so a lower one may have been missed. A crystal with a scheduled precursor beside another sort of molecule isn't calculated here, since that molecule could be a reagent, and Schedule 2B of the Chemical Weapons Convention lists the precursor as one for chemical weapons.", "The remaining notes are on the crystal's structure and ground state.", "The ground state's band edges weren't searched for again with spin–orbit coupling, so its gap with that may be too wide."], "on_the_method": {"known_error": "None applies, since it gives no value."}}, "run_times": {"this_property": ["The learned potential PET-OMat, first guess at the structure, which DFT may not use (54 atoms): 15 s on 4 vCPUs (AMD EPYC).", "The learned potential PET-OMat, screening and relaxations of candidate slabs, 4 runs: from 8.1 min (at most 128 atoms, 1 face) to 13 min (at most 200 atoms, 7 faces) on 16 vCPUs, summing to 41 min.", "r²SCAN+rVV10 relaxation in a fixed cell, 5 runs (cell with vacuum): from 56 s (108 atoms, 6 k-points, 8 steps) to 2.3 min (108 atoms, 4 k-points, 11 steps) on 16 vCPUs, summing to 7.2 min.", "r²SCAN+rVV10 single point, 10 runs: from 10 s (54 atoms, 18 k-points) to 49 s (162 atoms, 6 k-points, cell with vacuum) on 16 vCPUs (AMD EPYC), summing to 4.5 min.", "r²SCAN+rVV10 single point with band energies, 4 runs: from 8 s (54 atoms, 7 k-points, bands at 1 k-point) to 2.1 min (162 atoms, 6 k-points, bands at 11 k-points, cell with vacuum) on 16 vCPUs (AMD EPYC), summing to 3.7 min.", "HSE06 single point with band energies (54 atoms, 7 k-points, bands at 2 k-points): 35 s on 16 vCPUs (AMD EPYC).", "HSE06 single point, 2 runs (108 atoms, cell with vacuum): 1.8 min (2 k-points) and 2.0 min (4 k-points) on 16 vCPUs (AMD EPYC).", "Together these used 16 vCPU-hours.", "These runs were for 3 cuts of its faces together."]}}